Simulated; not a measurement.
{"reaction": "[V(NH2)4]2 → 2 V(NH2)4", "what": "Splitting the dimer of tetraamidovanadium, in the gas", "ligands": {"NH2": "amido"}, "about": "Each species is calculated as one uncharged molecule in vacuum, in its lowest form found, whatever its form in a real solid, liquid or vapour. Molecules are chosen to fill series, and some have never been made.", "series": ["Splitting the dimer of M(NH2)4, in the gas", "Splitting the dimer of VZ4, in the gas"], "method": {"program": "The DFT code, in Gaussian basis sets, with all electrons and scalar relativity (X2C).", "structures": "Shapes, conformers and spins were searched with the learned potential OrbMol-v2. The lowest few of each spin were then relaxed in PBE0-D3(BJ), which also gave the harmonic vibrations. That used x2c-TZVPPall on C and H, and the energies' basis on other atoms.", "energies": "Single points on those structures, each with a search for lower electronic states, in x2c-TZVPPall (quadruple zeta from K on) with added diffuse functions, and with no counterpoise correction. Open shells are unrestricted, and so is a singlet where that lowers it. Each species has the spin that is lowest in ωB97M-V, which is the main method. ωB97M(2) is a double hybrid. Its second-order term can fail badly for a partly filled d shell, above all in the first row.", "thermal_terms": "An ideal gas at 1 bar, of rigid rotors with PBE0-D3(BJ)'s unscaled harmonic vibrations. The entropy of modes under about 100 cm⁻¹ is damped by Grimme's formula. Only one conformer counts, so entropies and free energies of floppy molecules are rough. All the methods share these terms, and the spin–orbit shift.", "charges_and_bond_orders": "Intrinsic charges and spin populations come from the DFT code's own form of intrinsic atomic orbitals, and bond orders are Wiberg–Mayer indices in similar orbitals.", "spin_orbit_coupling": "Only degenerate radicals' first-order lowering is counted, from their PBE0 orbitals, or for a free atom from the DFT code's built-in PBE atom."}, "check_against_measurements": "This reaction counts as unchecked, as the check had too few cases like it. On 20 measured enthalpies of splitting dimers (halides of Li, Na, K, Al, Ga, In, Sn and Fe, and Al2Me6), ωB97M-V is off by a mean of 5 kJ/mol (3.1%), and passes the marks that were set beforehand.", "check_of_the_search": "Of 139 random reactions that were searched again, with 2.5 times the effort and other random starts, 0 of 263 species and 2 of 32 saddles came out over 4 kJ/mol lower. The largest fall in a barrier was 41 kJ/mol (13%). The reaction enthalpies moved by a mean of 0.1 kJ/mol (0.04%). That leaves out 1 whose repeat hadn't ended.", "doubts": ["Some of these results are doubtful; see the notes after them."], "products_less_reactants": {"enthalpy_at_298_K_kJ_per_mol": {"ωB97M-V": 73.7, "PBE0-D3(BJ)": 73.6, "r²SCAN-D4": 75.8, "ωB97M(2)": 92.8}, "agreement": "The 4 values agree on its sign. They span 19 kJ/mol, or 26% of ωB97M-V's.", "no_value": {"CCSD(T)": "A species has opposed spins, which this run wasn't set up to hold."}, "its_parts_kJ_per_mol": {"ωB97M-V electronic energy": 85.4, "spin–orbit shift": 0.0, "PBE0-D3(BJ) zero-point energy": -15.3, "heating to 298 K": 3.6}, "PBE0-D3(BJ)_entropy_at_298_K_J_per_mol_K": 201, "ωB97M-V_Gibbs_energy_at_1_bar_kJ_per_mol": {"298 K": 14, "500 K": -29, "700 K": -72}, "D3(BJ)_dispersion's_part_of_PBE0's_value_kJ_per_mol": 26.9}, "ceilings_on_the_rate": {"method": "A rough ceiling, as no path was searched: the equilibrium constant, times the rate at which the two products would rejoin if every collision of hard spheres 5 Å across did so, and at most kT/h. A barrier to rejoining, a change of spin or the need to line up makes the real rate lower, perhaps by powers of ten. It's the forward rate alone, in the high-pressure limit, so a small molecule at a reactor's pressure can be far slower, and a surface far faster. The rates aren't checked against measurements, and an error of 10 kJ/mol changes one 8-fold at 300 °C. The methods share their entropies, whose error can be tenfold too, and isn't in the spread.", "200 °C": {"log10_of_the_rate_per_s": {"ωB97M-V": 12.0, "PBE0-D3(BJ)": 12.0, "r²SCAN-D4": 11.8, "ωB97M(2)": 9.9}, "spread_across_methods_in_powers_of_ten": 2.1, "in_ωB97M-V": {"set_by": "the products' parting", "ΔH_kJ_per_mol": 73, "log10_of_the_prefactor_of_exp(−ΔH/RT)_per_s": 20.0}}, "300 °C": {"log10_of_the_rate_per_s": {"ωB97M-V": 13.1, "PBE0-D3(BJ)": 13.1, "r²SCAN-D4": 13.1, "ωB97M(2)": 11.7}, "spread_across_methods_in_powers_of_ten": 1.4, "at the cap that kT/h sets": ["ωB97M-V", "PBE0-D3(BJ)", "r²SCAN-D4"]}, "400 °C": {"log10_of_the_rate_per_s": {"ωB97M-V": 13.1, "PBE0-D3(BJ)": 13.1, "r²SCAN-D4": 13.1, "ωB97M(2)": 13.0}, "spread_across_methods_in_powers_of_ten": 0.2, "at the cap that kT/h sets": ["ωB97M-V", "PBE0-D3(BJ)", "r²SCAN-D4"]}}, "species": [{"species": "[V(NH2)4]2", "name": "tetraamidovanadium dimer", "formula": "H16N8V2", "spin": "singlet", "⟨S²⟩_in_ωB97M-V": 1.029, "spins_tried": ["singlet", "triplet"], "electronic_energies_of_other_low_spins_over_this_one_kJ_per_mol": {"triplet": {"ωB97M-V": 0.4, "PBE0-D3(BJ)": 0.6, "r²SCAN-D4": 1.0, "ωB97M(2)": 0.9}}, "starts_relaxed": {"by the learned potential": 86, "by DFT, until clearly higher": 5}, "in_PBE0-D3(BJ)": {"bonds_to_the_centre": [{"ligand": "NH2", "count": 2, "binds": "bridging", "distances_Å": {"V–N": [2.0, 2.174]}, "sum_of_those_bonds'_orders": 0.97, "ligand's_intrinsic_charge_e": -0.36}, {"ligand": "NH2", "count": 6, "distances_Å": {"V–N": 1.856}, "bond_order": 1.0, "relaxed_force_constant_N_per_m": 311, "ligand's_intrinsic_charge_e": -0.35}], "angles_degrees": {"N–V–N": [77, 86, 88, 93, 94, 101, 115, 117, 124, 178]}, "distance_between_the_centres_Å": 3.172, "bond_order_between_the_centres": 0.02, "centre's_charge_e": {"intrinsic": 1.39, "Bader": 2.05}, "centre's_intrinsic_spin_population": 1.15, "dipole_moment_D": 0.04, "highest_filled_level_eV": -6.11, "orbital_gap_eV": 4.72, "zero_point_energy_kJ_per_mol": 547.9, "entropy_at_298_K_J_per_mol_K": 531, "strongest_harmonic_infrared_bands_[cm⁻¹,km/mol]": [[561, 170], [688, 284], [717, 330], [755, 496], [1544, 170]], "atoms_Å": "V 0.000 0.000 0.000; N 0.768 0.511 -1.774; H 1.190 1.431 -1.780; H 1.510 -0.141 -2.008; N -1.442 1.020 0.568; H -2.353 1.026 0.133; H -1.478 1.489 1.461; N 1.190 0.834 1.162; H 1.066 1.756 1.557; H 2.082 0.460 1.456; N 0.369 -1.718 0.626; H 0.784 -1.861 1.536; H -0.136 -2.548 0.352; V -0.999 0.207 -3.003; N -1.342 -0.960 -1.415; H -2.321 -1.021 -1.165; H -1.048 -1.906 -1.637; N -1.387 2.006 -2.768; H -0.884 2.630 -2.153; H -1.996 2.531 -3.378; N -2.529 -0.104 -4.016; H -3.368 0.459 -3.988; H -2.670 -0.887 -4.640; N 0.169 -0.444 -4.304; H -0.115 -0.505 -5.272; H 1.175 -0.387 -4.250"}}, {"species": "V(NH2)4", "name": "tetraamidovanadium", "formula": "H8N4V", "spin": "doublet", "⟨S²⟩_in_ωB97M-V": 0.762, "starts_relaxed": {"by the learned potential": 32, "by DFT, until clearly higher": 1}, "in_PBE0-D3(BJ)": {"bonds_to_the_centre": [{"ligand": "NH2", "count": 4, "distances_Å": {"V–N": 1.847}, "bond_order": 1.02, "relaxed_force_constant_N_per_m": 335, "ligand's_intrinsic_charge_e": -0.35}], "angles_degrees": {"N–V–N": [106, 117]}, "centre's_charge_e": {"intrinsic": 1.38, "Bader": 2.02}, "centre's_intrinsic_spin_population": 1.13, "dipole_moment_D": 0.0, "highest_filled_level_eV": -6.3, "orbital_gap_eV": 5.23, "zero_point_energy_kJ_per_mol": 266.3, "entropy_at_298_K_J_per_mol_K": 366, "strongest_harmonic_infrared_bands_[cm⁻¹,km/mol]": [[440, 385], [530, 178], [736, 609], [1533, 142], [3552, 100]], "atoms_Å": "V 0.000 0.000 0.000; N -0.442 -1.565 -0.875; H -0.621 -1.610 -1.869; H -0.872 -2.355 -0.413; N -1.384 1.169 0.359; H -2.039 1.036 1.117; H -1.788 1.778 -0.339; N 0.677 -0.508 1.642; H 1.284 -1.306 1.768; H 0.788 0.133 2.415; N 1.151 0.904 -1.127; H 1.873 0.445 -1.665; H 1.377 1.883 -1.015"}}], "notes_on_the_results": {"doubts": ["In ωB97M-V, [V(NH2)4]2 is a mixture of spins (⟨S²⟩ is 1.03, against 0.00 for a pure singlet), and its energy isn't corrected for that.", "In ωB97M-V the triplet of [V(NH2)4]2 is only 0 kJ/mol higher, which is too little to be sure of its spin."], "remarks": ["The dimer is bridged by 2 NH2."]}, "run_times": ["search over shapes, conformers and spins, with the learned potential OrbMol-v2, 2 runs (13 to 26 atoms): 78 to 896 s each on 4 vCPUs (AMD EPYC).", "PBE0-D3(BJ) relaxations and vibrations, in the DFT code (26 atoms): 3,410 s on 32 vCPUs (AMD EPYC).", "single points in four functionals, with PBE0's charges and bond orders, in the DFT code, 2 runs (26 atoms): 399 to 576 s each on 16 vCPUs (AMD EPYC).", "PBE0-D3(BJ) relaxations and vibrations, in the DFT code (13 atoms): 318 s on 4 vCPUs (AMD EPYC).", "single points in four functionals, with PBE0's charges and bond orders, in the DFT code (13 atoms): 105 s on 4 vCPUs (AMD EPYC).", "CCSD(T) in a triple-zeta basis, and MP2 in a quadruple-zeta one, in the DFT code (26 atoms): 332 s on one H200.", "CCSD(T) in a triple-zeta basis, and MP2 in a quadruple-zeta one, in the DFT code (26 atoms): 377 s on one H100.", "CCSD(T) in a triple-zeta basis, and MP2 in a quadruple-zeta one, in the DFT code (13 atoms): 494 s on 16 vCPUs (AMD EPYC)."]}